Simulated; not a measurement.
{"formula": "Ni7Ir3Si4", "space_group": "C2/m", "property": "orbital make-up of the electronic states", "method": {"name": "r²SCAN, with Löwdin's projections of the states", "program": "our DFT code", "known_error": "In our tests on 61 crystals, our DFT code and VASP agreed within 0.05 eV on a centre and 1 point on a share nine times in ten, but another choice of orbitals often changes a share by 10 to 60% of itself, and typically moves a centre by 0.1 eV, or by 0.3 for an early metal's d and 0.7 for a metal's p."}, "notes": ["Our DFT code projects the states on free atoms' orbitals, made orthogonal by Löwdin's method, and our own script averages over energy, so counts and shares are approximate.", "A shell's centre is the mean energy of the middle 80% of its filled states, over all its element's atoms, and its marks are the means around their 10% and 90% points. Its count includes its share of the bonds, so a formally empty shell has one too.", "Energies are from the Fermi level, and states are counted down to −12 eV, or −17 for Si 3p. A shell may have gaps between its marks, so its centre is a mean and needn't be a level. Weight in a distant band can pull a mark far out, and the centre too.", "Densities of states are of both spins, and are converged to about 5%, except beside narrow peaks and in dips. Those at the Fermi level are averaged over about 0.1 eV, so beside a steep edge they take in its tail.", "The rest of the states lies in shells that aren't named, such as most elements' outer s, or in no orbital, as between the atoms. Most metals' empty p shells aren't projected on, so their neighbours' counts and shares take in part of that weight.", "These states are calculated without spin–orbit coupling, which would split Ir 5d."], "values": {"filled_shells": {"Ni 3d": {"electrons_per_atom": 8.9, "centre_eV": -2.27, "lower_mark_eV": -4.6, "upper_mark_eV": -0.7}, "Ir 5d": {"electrons_per_atom": 8.1, "centre_eV": -3.51, "lower_mark_eV": -6.4, "upper_mark_eV": -0.8}, "Si 3p": {"electrons_per_atom": 3.0, "centre_eV": -5.21, "lower_mark_eV": -7.8, "upper_mark_eV": -2.0}}, "states_at_the_fermi_level_per_eV_per_atom": 0.57, "mean_states_per_eV_per_atom_in_ranges_from_the_fermi_level": {"−1.5 to 0 eV": 1.21, "−0.3 to 0 eV": 0.68, "0 to 0.3 eV": 0.53, "0 to 1.5 eV": 0.38}, "shares_at_the_fermi_level_percent": {"Ni 3d": 55, "Ir 5d": 28, "Si 3p": 9, "the rest": 7}, "states_at_the_fermi_level_per_eV_per_atom_of_its_element": {"Ni 3d": 0.63, "Ir 5d": 0.75, "Si 3p": 0.19}}, "structure": {"cell": {"a": 12.358, "b": 3.848, "c": 9.206, "beta": 132.21}, "sites": [["Ni", "2a", 0, 0, 0], ["Ni", "4i", 0.1731, 0, 0.8925], ["Ni", "4i", 0.3488, 0, 0.513], ["Ni", "4i", 0.447, 0, 0.1187], ["Ir", "2c", 0, 0, 0.5], ["Ir", "4i", 0.3015, 0, 0.7547], ["Si", "4i", 0.0889, 0, 0.3145], ["Si", "4i", 0.3205, 0, 0.2396]], "relaxed_in": "r²SCAN", "starting_structure": "a calculated one from the Alexandria database"}, "ground_state": {"method": "r²SCAN", "program": "our DFT code", "energy_above_hull_meV_per_atom": 101, "magnetic_order": "none"}, "notes_on_the_results": {"notes": ["Within 1.5 eV of the Fermi level the density of states, per eV and atom and averaged over about 0.1 eV, is highest (1.83) at −1.15 eV. Within 1.5 eV of the Fermi level it is lowest (0.28) at +0.65 eV."]}, "run_times": {"this_property": ["Our DFT code, r²SCAN single point with density of states (14 atoms, 10×10×10 k-mesh, 19×19×19 k-mesh for the density of states): 5.6 min on 16 vCPUs (Intel Xeon)."]}}